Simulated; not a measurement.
{"material": "monolayer WS₂ on As(0001)", "family": "contacts to monolayer semiconductors", "design": {"channel": "WS2", "contact": "As", "face": null}, "system": "monolayer WS₂ on As(0001)", "channel": "WS₂", "contact": "As", "contact_structure": "arsenic type", "contact_face": "(0001)", "method": "One unstrained sheet on a slab of the contact, relaxed in r²SCAN+rVV10 by our DFT code, with 0.1 eV of Gaussian smearing, from a structure that the learned potential PET-MAD had chosen and relaxed. The free sheet's HSE06 band edges, with spin–orbit shifts from r²SCAN in VASP, are placed by the electrostatic potential at the sheet's innermost atoms. The values are the cells' weighted mean.", "check_against_measurements": {"summary": "Against published spectra of 18 monolayers on clean conductors (such as those of Bruix et al.), hole barriers were 0.20 eV off (root mean square, and 0.64 at worst), and the change from one channel to another 0.13 eV off, while three monolayer transistors' electron barriers (Xing et al. and Liu et al.) were 0.16 to 0.63 eV under the calculated ones. The change from one contact to another is much less sure: in those spectra it was 0.23 eV off, no better than predicting no change (0.20), and in devices, mostly of thicker flakes that were calculated as one sheet, it was 0.34 eV off against 0.42, a gain that rests on one laboratory's series, with only 5 of 14 large calculated changes measured at half their size or more. One more measured contact gave no result, as its relaxation didn't settle. A later comparison, with one spectrum each of MoSSe, WSSe, PtTe₂, phosphorene, arsenene and PbI₂ (such as that of Sakano et al.), was worse: their hole barriers were 0.38 eV off (0.73 for phosphorene), and a change of channel 0.41 eV, against 0.73 for predicting none. Beyond those, only the dichalcogenides of Mo and W, PtSe₂, InSe and GaSe were compared. The other properties, the metallic compounds and most of the other contacts weren't.", "properties": {"electron barrier": {"bar": "missed, with an error of 0.23 eV in a change of contact in spectra, against 0.20 for predicting no change, though it met the bar in devices and, over all the spectra, for a change of channel", "least_change_taken_as_resolved": "0.45 eV"}, "hole barrier": {"bar": "missed, with an error of 0.23 eV in a change of contact in spectra, against 0.20 for predicting no change, though it met the bar in devices and, over all the spectra, for a change of channel", "least_change_taken_as_resolved": "0.45 eV"}}, "failed": {"a barrier's change between two contacts, against spectra": "an error in a change of 0.23 eV, against a bar of 0.40 and 0.20 for predicting no change, though it beat that against devices"}}, "limits": "This is an ideal, clean and static contact to an undoped sheet, unlike a metal that is evaporated straight onto one. The free sheet's edges are moved rigidly, which leaves out the contact's screening of the gap and the mixing of their states. Barriers read from transistors can be far lower. Only pure Fe, Co and Ni have spin, and no charge density wave is looked for. The sheet can shift one thin slab's work function by up to about 0.3 eV.", "definitions": "The electron barrier is the sheet's conduction edge less the Fermi level, and the hole barrier the Fermi level less its valence edge. The spacing is between the two facing planes of atoms. The work of separation parts the two without letting either relax.", "free_sheet": {"structure": "2H", "lattice_A": [3.17, 3.17], "ionisation_energy_eV": 5.89, "electron_affinity_eV": 3.823}, "values": {"electron_barrier_eV": 0.614, "hole_barrier_eV": 1.452, "work_function_of_slab_underside_eV": 4.535, "vacuum_level_change_on_adding_sheet_eV": -0.086, "rigid_work_of_separation_J_per_m2": 0.264, "spacing_between_outer_planes_A": 3.403}, "cells": [{"contact_thickness": "6 planes", "contact_strains": [0.0134, 0.0134], "area_A2": 113.1, "weight": 0.5, "values": {"electron_barrier_eV": 0.606, "hole_barrier_eV": 1.46, "work_function_of_slab_underside_eV": 4.521, "vacuum_level_change_on_adding_sheet_eV": -0.08, "rigid_work_of_separation_J_per_m2": 0.26, "spacing_between_outer_planes_A": 3.429}, "largest_force_eV_per_A": 0.016, "structure_from_learned_potential": {"cell_A": [[-3.17, 10.98, 0.0], [-7.924, -8.235, 0.0], [0.0, 0.0, 29.084]], "symbols": ["W", "S", "S", "W", "S", "S", "W", "S", "S", "W", "S", "S", "W", "S", "S", "W", "S", "S", "W", "S", "S", "W", "S", "S", "W", "S", "S", "W", "S", "S", "W", "S", "S", "W", "S", "S", "W", "S", "S", "As", "As", "As", "As", "As", "As", "As", "As", "As", "As", "As", "As", "As", "As", "As", "As", "As", "As", "As", "As", "As", "As", "As", "As", "As", "As", "As", "As", "As", "As", "As", "As", "As", "As", "As", "As", "As", "As", "As", "As", "As", "As", "As", "As", "As", "As", "As", "As", "As", "As", "As", "As", "As", "As"], "positions_A": [[-7.394, -6.121, 20.492], [-7.393, -4.295, 22.061], [-7.382, -4.286, 18.935], [-8.976, -3.379, 20.499], [-8.986, -1.554, 22.069], [-8.962, -1.55, 18.944], [-10.562, -0.635, 20.496], [-10.568, 1.196, 22.062], [-10.561, 1.193, 18.936], [-5.804, -3.377, 20.507], [-5.805, -1.552, 22.084], [-5.796, -1.537, 18.966], [-7.391, -0.637, 20.524], [-7.403, 1.199, 22.083], [-7.391, 1.183, 18.966], [-8.982, 2.109, 20.506], [-8.984, 3.946, 22.061], [-8.978, 3.932, 18.934], [-4.221, -0.625, 20.524], [-4.221, 1.207, 22.083], [-4.238, 1.204, 18.966], [-5.816, 2.114, 20.524], [-5.813, 3.954, 22.069], [-5.819, 3.931, 18.945], [-7.398, 4.857, 20.499], [-7.388, 6.688, 22.062], [-7.388, 6.692, 18.936], [-1.054, -0.627, 20.498], [-1.052, 1.203, 22.061], [-1.064, 1.205, 18.934], [-2.642, 2.119, 20.506], [-2.642, 3.95, 22.062], [-2.644, 3.945, 18.936], [-4.229, 4.859, 20.497], [-4.225, 6.69, 22.057], [-4.223, 6.688, 18.93], [-5.807, 7.607, 20.496], [-5.799, 9.433, 22.069], [-5.813, 9.449, 18.944], [-2.127, 7.324, 15.649], [-4.739, 4.569, 15.648], [-1.053, 3.641, 15.628], [-7.396, 1.852, 15.623], [-3.673, 0.888, 15.622], [0.003, -0.001, 15.628], [-6.369, -1.853, 15.624], [-5.82, 8.207, 15.649], [-8.466, 5.479, 15.628], [-8.986, 3.355, 14.338], [-3.71, 8.834, 14.366], [-7.941, -0.303, 14.365], [-6.34, 6.081, 14.366], [-2.639, 5.181, 14.366], [-6.878, -3.982, 14.338], [-5.268, 2.436, 14.364], [-1.577, 1.511, 14.338], [-4.232, -1.249, 14.364], [-9.509, 1.22, 12.003], [-4.226, 6.71, 12.003], [-8.452, -2.44, 12.003], [-6.867, 3.965, 12.003], [-3.17, 3.05, 12.003], [-7.396, -6.1, 12.003], [-5.811, 0.305, 12.003], [-2.113, -0.61, 12.003], [-4.754, -3.355, 12.003], [-5.283, -5.49, 10.728], [-7.924, -8.235, 10.728], [-7.396, 1.83, 10.728], [-2.641, -2.745, 10.728], [-10.037, -0.915, 10.728], [-6.339, -1.83, 10.728], [-4.754, 4.575, 10.728], [-8.98, -4.575, 10.728], [-3.698, 0.915, 10.728], [-8.98, 3.355, 8.282], [-3.698, 8.845, 8.282], [-7.924, -0.305, 8.282], [-6.339, 6.1, 8.282], [-2.641, 5.185, 8.282], [-6.867, -3.965, 8.282], [-5.283, 2.44, 8.282], [-1.585, 1.525, 8.282], [-4.226, -1.22, 8.282], [-4.754, -3.355, 7.0], [-7.396, -6.1, 7.0], [-6.867, 3.965, 7.0], [-2.113, -0.61, 7.0], [-9.509, 1.22, 7.0], [-5.811, 0.305, 7.0], [-4.226, 6.71, 7.0], [-8.452, -2.44, 7.0], [-3.17, 3.05, 7.0]]}, "structure_after_dft": {"cell_A": [[-3.17, 10.98, 0.0], [-7.924, -8.235, 0.0], [0.0, 0.0, 29.084]], "symbols": ["W", "S", "S", "W", "S", "S", "W", "S", "S", "W", "S", "S", "W", "S", "S", "W", "S", "S", "W", "S", "S", "W", "S", "S", "W", "S", "S", "W", "S", "S", "W", "S", "S", "W", "S", "S", "W", "S", "S", "As", "As", "As", "As", "As", "As", "As", "As", "As", "As", "As", "As", "As", "As", "As", "As", "As", "As", "As", "As", "As", "As", "As", "As", "As", "As", "As", "As", "As", "As", "As", "As", "As", "As", "As", "As", "As", "As", "As", "As", "As", "As", "As", "As", "As", "As", "As", "As", "As", "As", "As", "As", "As", "As"], "positions_A": [[-7.393, -6.12, 20.477], [-7.393, -4.294, 22.044], [-7.385, -4.286, 18.917], [-8.977, -3.378, 20.482], [-8.985, -1.553, 22.052], [-8.964, -1.547, 18.927], [-10.561, -0.634, 20.48], [-10.565, 1.196, 22.045], [-10.559, 1.196, 18.918], [-5.804, -3.375, 20.49], [-5.804, -1.552, 22.067], [-5.799, -1.536, 18.948], [-7.391, -0.635, 20.507], [-7.401, 1.2, 22.067], [-7.389, 1.187, 18.947], [-8.979, 2.111, 20.49], [-8.981, 3.947, 22.044], [-8.977, 3.936, 18.917], [-4.22, -0.626, 20.508], [-4.22, 1.207, 22.067], [-4.236, 1.202, 18.948], [-5.813, 2.115, 20.507], [-5.812, 3.955, 22.052], [-5.816, 3.933, 18.927], [-7.396, 4.86, 20.482], [-7.388, 6.689, 22.046], [-7.391, 6.695, 18.918], [-1.052, -0.628, 20.482], [-1.05, 1.202, 22.044], [-1.062, 1.204, 18.917], [-2.641, 2.118, 20.49], [-2.641, 3.949, 22.046], [-2.644, 3.943, 18.918], [-4.227, 4.86, 20.48], [-4.223, 6.69, 22.041], [-4.223, 6.69, 18.911], [-5.806, 7.608, 20.481], [-5.797, 9.432, 22.053], [-5.813, 9.448, 18.928], [-2.121, 7.33, 15.507], [-4.741, 4.576, 15.508], [-1.053, 3.656, 15.503], [-7.394, 1.846, 15.484], [-3.683, 0.904, 15.483], [0.002, 0.004, 15.502], [-6.354, -1.838, 15.483], [-5.816, 8.221, 15.507], [-8.457, 5.487, 15.503], [-8.985, 3.362, 14.211], [-3.705, 8.846, 14.227], [-7.935, -0.298, 14.217], [-6.337, 6.091, 14.227], [-2.636, 5.19, 14.227], [-6.872, -3.973, 14.212], [-5.271, 2.445, 14.217], [-1.575, 1.524, 14.211], [-4.227, -1.234, 14.217], [-9.509, 1.22, 11.976], [-4.226, 6.71, 11.976], [-8.452, -2.44, 11.976], [-6.867, 3.965, 11.976], [-3.17, 3.05, 11.976], [-7.396, -6.1, 11.976], [-5.811, 0.305, 11.976], [-2.113, -0.61, 11.976], [-4.754, -3.355, 11.976], [-5.283, -5.49, 10.716], [-7.924, -8.235, 10.716], [-7.396, 1.83, 10.716], [-2.641, -2.745, 10.716], [-10.037, -0.915, 10.716], [-6.339, -1.83, 10.716], [-4.754, 4.575, 10.716], [-8.98, -4.575, 10.716], [-3.698, 0.915, 10.716], [-8.98, 3.355, 8.472], [-3.698, 8.845, 8.472], [-7.924, -0.305, 8.472], [-6.339, 6.1, 8.472], [-2.641, 5.185, 8.472], [-6.867, -3.965, 8.472], [-5.283, 2.44, 8.472], [-1.585, 1.525, 8.472], [-4.226, -1.22, 8.472], [-4.754, -3.355, 7.194], [-7.396, -6.1, 7.194], [-6.867, 3.965, 7.194], [-2.113, -0.61, 7.194], [-9.509, 1.22, 7.194], [-5.811, 0.305, 7.194], [-4.226, 6.71, 7.194], [-8.452, -2.44, 7.194], [-3.17, 3.05, 7.194]]}}, {"contact_thickness": "8 planes", "contact_strains": [0.0134, 0.0134], "area_A2": 113.1, "weight": 0.5, "values": {"electron_barrier_eV": 0.622, "hole_barrier_eV": 1.444, "work_function_of_slab_underside_eV": 4.549, "vacuum_level_change_on_adding_sheet_eV": -0.091, "rigid_work_of_separation_J_per_m2": 0.268, "spacing_between_outer_planes_A": 3.378}, "largest_force_eV_per_A": 0.005, "structure_from_learned_potential": {"cell_A": [[-3.17, 10.98, 0.0], [-7.924, -8.235, 0.0], [0.0, 0.0, 32.869]], "symbols": ["W", "S", "S", "W", "S", "S", "W", "S", "S", "W", "S", "S", "W", "S", "S", "W", "S", "S", "W", "S", "S", "W", "S", "S", "W", "S", "S", "W", "S", "S", "W", "S", "S", "W", "S", "S", "W", "S", "S", "As", "As", "As", "As", "As", "As", "As", "As", "As", "As", "As", "As", "As", "As", "As", "As", "As", "As", "As", "As", "As", "As", "As", "As", "As", "As", "As", "As", "As", "As", "As", "As", "As", "As", "As", "As", "As", "As", "As", "As", "As", "As", "As", "As", "As", "As", "As", "As", "As", "As", "As", "As", "As", "As", "As", "As", "As", "As", "As", "As", "As", "As", "As", "As", "As", "As", "As", "As", "As", "As", "As", "As"], "positions_A": [[-6.798, -5.186, 24.291], [-6.8, -3.349, 25.846], [-6.794, -3.364, 22.719], [-8.38, -2.437, 24.276], [-8.38, -0.61, 25.844], [-8.37, -0.602, 22.718], [-9.962, 0.306, 24.283], [-9.972, 2.131, 25.853], [-9.948, 2.135, 22.728], [-5.215, -2.438, 24.284], [-5.206, -0.607, 25.845], [-5.206, -0.605, 22.719], [-6.79, 0.307, 24.289], [-6.791, 2.131, 25.867], [-6.781, 2.148, 22.749], [-8.377, 3.047, 24.308], [-8.388, 4.882, 25.869], [-8.375, 4.868, 22.752], [-3.624, 0.311, 24.28], [-3.615, 2.136, 25.852], [-3.628, 2.153, 22.728], [-5.207, 3.058, 24.308], [-5.206, 4.89, 25.869], [-5.223, 4.889, 22.752], [-6.801, 5.798, 24.311], [-6.799, 7.639, 25.855], [-6.805, 7.614, 22.732], [-0.455, 0.304, 24.28], [-0.46, 2.134, 25.846], [-0.452, 2.132, 22.72], [-2.04, 3.057, 24.282], [-2.037, 4.886, 25.845], [-2.05, 4.889, 22.719], [-3.628, 5.803, 24.292], [-3.627, 7.634, 25.847], [-3.632, 7.629, 22.721], [-5.215, 8.543, 24.282], [-5.211, 10.374, 25.841], [-5.21, 10.372, 22.714], [-2.106, 7.302, 19.416], [-4.734, 4.549, 19.405], [-1.053, 3.657, 19.422], [-7.423, 1.81, 19.41], [-3.706, 0.888, 19.432], [-0.01, 0.001, 19.434], [-6.348, -1.836, 19.415], [-5.793, 8.229, 19.426], [-8.451, 5.51, 19.409], [-8.995, 3.356, 18.148], [-3.691, 8.84, 18.147], [-7.931, -0.32, 18.126], [-6.326, 6.096, 18.144], [-2.632, 5.17, 18.129], [-6.874, -3.964, 18.13], [-5.289, 2.412, 18.146], [-1.594, 1.515, 18.154], [-4.225, -1.237, 18.146], [-9.509, 1.22, 15.801], [-4.226, 6.71, 15.801], [-8.452, -2.44, 15.801], [-6.867, 3.965, 15.801], [-3.17, 3.05, 15.801], [-7.396, -6.1, 15.801], [-5.811, 0.305, 15.801], [-2.113, -0.61, 15.801], [-4.754, -3.355, 15.801], [-5.283, -5.49, 14.522], [-7.924, -8.235, 14.522], [-7.396, 1.83, 14.522], [-2.641, -2.745, 14.522], [-10.037, -0.915, 14.522], [-6.339, -1.83, 14.522], [-4.754, 4.575, 14.522], [-8.98, -4.575, 14.522], [-3.698, 0.915, 14.522], [-8.98, 3.355, 11.908], [-3.698, 8.845, 11.908], [-7.924, -0.305, 11.908], [-6.339, 6.1, 11.908], [-2.641, 5.185, 11.908], [-6.867, -3.965, 11.908], [-5.283, 2.44, 11.908], [-1.585, 1.525, 11.908], [-4.226, -1.22, 11.908], [-4.754, -3.355, 10.632], [-7.396, -6.1, 10.632], [-6.867, 3.965, 10.632], [-2.113, -0.61, 10.632], [-9.509, 1.22, 10.632], [-5.811, 0.305, 10.632], [-4.226, 6.71, 10.632], [-8.452, -2.44, 10.632], [-3.17, 3.05, 10.632], [-5.283, -5.49, 8.281], [-7.924, -8.235, 8.281], [-7.396, 1.83, 8.281], [-2.641, -2.745, 8.281], [-10.037, -0.915, 8.281], [-6.339, -1.83, 8.281], [-4.754, 4.575, 8.281], [-8.98, -4.575, 8.281], [-3.698, 0.915, 8.281], [-4.226, -1.22, 7.0], [-6.867, -3.965, 7.0], [-6.339, 6.1, 7.0], [-1.585, 1.525, 7.0], [-8.98, 3.355, 7.0], [-5.283, 2.44, 7.0], [-3.698, 8.845, 7.0], [-7.924, -0.305, 7.0], [-2.641, 5.185, 7.0]]}, "structure_after_dft": {"cell_A": [[-3.17, 10.98, 0.0], [-7.924, -8.235, 0.0], [0.0, 0.0, 32.869]], "symbols": ["W", "S", "S", "W", "S", "S", "W", "S", "S", "W", "S", "S", "W", "S", "S", "W", "S", "S", "W", "S", "S", "W", "S", "S", "W", "S", "S", "W", "S", "S", "W", "S", "S", "W", "S", "S", "W", "S", "S", "As", "As", "As", "As", "As", "As", "As", "As", "As", "As", "As", "As", "As", "As", "As", "As", "As", "As", "As", "As", "As", "As", "As", "As", "As", "As", "As", "As", "As", "As", "As", "As", "As", "As", "As", "As", "As", "As", "As", "As", "As", "As", "As", "As", "As", "As", "As", "As", "As", "As", "As", "As", "As", "As", "As", "As", "As", "As", "As", "As", "As", "As", "As", "As", "As", "As", "As", "As", "As", "As", "As", "As"], "positions_A": [[-6.793, -5.184, 24.131], [-6.797, -3.347, 25.684], [-6.792, -3.36, 22.557], [-8.377, -2.434, 24.115], [-8.377, -0.609, 25.683], [-8.37, -0.6, 22.554], [-9.961, 0.308, 24.121], [-9.969, 2.131, 25.693], [-9.947, 2.139, 22.566], [-5.211, -2.434, 24.123], [-5.202, -0.604, 25.686], [-5.205, -0.6, 22.557], [-6.788, 0.311, 24.129], [-6.788, 2.132, 25.709], [-6.781, 2.151, 22.589], [-8.374, 3.05, 24.149], [-8.386, 4.884, 25.71], [-8.371, 4.872, 22.591], [-3.62, 0.314, 24.12], [-3.61, 2.138, 25.694], [-3.628, 2.155, 22.568], [-5.204, 3.06, 24.15], [-5.203, 4.892, 25.712], [-5.22, 4.889, 22.593], [-6.797, 5.8, 24.153], [-6.797, 7.642, 25.696], [-6.802, 7.617, 22.571], [-0.451, 0.306, 24.12], [-0.456, 2.135, 25.686], [-0.449, 2.136, 22.557], [-2.035, 3.058, 24.123], [-2.033, 4.888, 25.685], [-2.047, 4.891, 22.557], [-3.625, 5.804, 24.133], [-3.625, 7.636, 25.687], [-3.63, 7.629, 22.559], [-5.212, 8.546, 24.122], [-5.207, 10.376, 25.681], [-5.208, 10.375, 22.55], [-2.107, 7.315, 19.194], [-4.741, 4.564, 19.172], [-1.055, 3.665, 19.194], [-7.414, 1.822, 19.176], [-3.704, 0.9, 19.2], [-0.009, 0.01, 19.202], [-6.344, -1.83, 19.194], [-5.795, 8.238, 19.197], [-8.453, 5.51, 19.174], [-8.993, 3.363, 17.914], [-3.69, 8.851, 17.923], [-7.928, -0.312, 17.906], [-6.328, 6.106, 17.912], [-2.631, 5.184, 17.906], [-6.873, -3.955, 17.906], [-5.285, 2.425, 17.913], [-1.592, 1.526, 17.925], [-4.224, -1.227, 17.922], [-9.509, 1.22, 15.68], [-4.226, 6.71, 15.68], [-8.452, -2.44, 15.68], [-6.867, 3.965, 15.68], [-3.17, 3.05, 15.68], [-7.396, -6.1, 15.68], [-5.811, 0.305, 15.68], [-2.113, -0.61, 15.68], [-4.754, -3.355, 15.68], [-5.283, -5.49, 14.421], [-7.924, -8.235, 14.421], [-7.396, 1.83, 14.421], [-2.641, -2.745, 14.421], [-10.037, -0.915, 14.421], [-6.339, -1.83, 14.421], [-4.754, 4.575, 14.421], [-8.98, -4.575, 14.421], [-3.698, 0.915, 14.421], [-8.98, 3.355, 12.191], [-3.698, 8.845, 12.191], [-7.924, -0.305, 12.191], [-6.339, 6.1, 12.191], [-2.641, 5.185, 12.191], [-6.867, -3.965, 12.191], [-5.283, 2.44, 12.191], [-1.585, 1.525, 12.191], [-4.226, -1.22, 12.191], [-4.754, -3.355, 10.933], [-7.396, -6.1, 10.933], [-6.867, 3.965, 10.933], [-2.113, -0.61, 10.933], [-9.509, 1.22, 10.933], [-5.811, 0.305, 10.933], [-4.226, 6.71, 10.933], [-8.452, -2.44, 10.933], [-3.17, 3.05, 10.933], [-5.283, -5.49, 8.681], [-7.924, -8.235, 8.681], [-7.396, 1.83, 8.681], [-2.641, -2.745, 8.681], [-10.037, -0.915, 8.681], [-6.339, -1.83, 8.681], [-4.754, 4.575, 8.681], [-8.98, -4.575, 8.681], [-3.698, 0.915, 8.681], [-4.226, -1.22, 7.405], [-6.867, -3.965, 7.405], [-6.339, 6.1, 7.405], [-1.585, 1.525, 7.405], [-8.98, 3.355, 7.405], [-5.283, 2.44, 7.405], [-3.698, 8.845, 7.405], [-7.924, -0.305, 7.405], [-2.641, 5.185, 7.405]]}}], "run_times": ["starting structure from the learned potential PET-MAD, 2 runs (93 to 111 atoms): 53 to 74 s each on 16 vCPUs (AMD EPYC).", "r²SCAN+rVV10 relaxation in our DFT code (93 atoms): 572 s on 16 vCPUs (AMD EPYC).", "r²SCAN+rVV10 single point in our DFT code, 2 runs (93 to 111 atoms): 162 to 282 s each on 60 vCPUs (AMD EPYC).", "r²SCAN+rVV10 single points on the whole and its two parts in our DFT code (93 atoms): 111 s on 16 vCPUs (AMD EPYC).", "r²SCAN+rVV10 relaxation in our DFT code (111 atoms): 734 s on 60 vCPUs (AMD EPYC).", "r²SCAN+rVV10 single points on the whole and its two parts in our DFT code (111 atoms): 89 s on 60 vCPUs (AMD EPYC)."]}